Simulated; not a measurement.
{"material": "amorphous Hf₀.₉Ta₀.₁O₁.₄₉N₀.₃₇ on GaN", "family": "amorphous insulators on GaN and silicon carbide", "design": {"channel": "GaN", "host": "Hf", "guest": "Ta", "share": 0.1, "nitrogen": 0.2}, "what": "band alignment of amorphous Hf₀.₉Ta₀.₁O₁.₄₉N₀.₃₇ on GaN(0001)", "method": "The line-up is the mean of 10 stacks in r²SCAN, and the insulator's edges are the median of 6 vibrating cells in dielectric-dependent PBE0. All were quenched with the learned potential PET-MAD. The channel's edges are HSE06's, with spin–orbit coupling. The code is our DFT code, but for the channel's lattice and spin–orbit shift and the permittivity, which are VASP's. The interfaces are abrupt, with no interlayer. A stack has a gap if r²SCAN gives it over 0.3 eV at its one k-point. The others are averaged in, and the barriers are unsound if they are the majority. The optical permittivity is from r²SCAN in VASP.", "check_against_measurements": {"summary": "Barriers for holes were compared with 18 photoemission values from three groups, mostly of simple oxides on GaN. A change of insulator within one group's values was 0.63 eV off, against 1.03 eV for predicting no change, but among the metal oxides alone it was hardly better than predicting no change. Barriers for electrons failed the same check (1.6 eV off, no better than no change), and oxynitrides, the interface's own dipole and the other properties are unchecked.", "properties": {"barrier for holes": {"bar": "missed, with an error in a change of 0.63 eV, where 0.5 was allowed and predicting no change gives 1.03", "least_change_taken_as_resolved": "0.65 eV"}}, "failed": {"barrier for electrons": "an error in a change of 1.63 eV, against a bar of 0.50 and 1.60 for predicting no change"}}, "known_limit": "Against 12 measured cases on GaN and SiC, ten of this method's conduction edges were within about 0.8 eV, as often high as low. MgO's was about 3 eV too low, and that of an oxide of Al and Ti 1.5 eV too high. So a change in the barrier for electrons between insulators was no better than predicting none.", "caveats": ["By our own rule, a cell is partly crystallised if its cations' strongest Bragg peak is over half a perfect crystal's. Glassy ones have 0.15 to 0.4 of it, and some lie between.", "The hybrid's gaps of these glasses can miss those of real films by about 2 eV either way. Silica's is 9.9 eV against a measured 8.9 (Afanas'ev and Stesmans, 2000), and MgO's barriers on GaN are 2.3 eV for holes and 0.1 for electrons, against a measured 1.2 and 2.8 (Supardan and colleagues, 2019)."], "against_photoemission": "This very pair wasn't compared. In the check's HfO₂ on GaN, the barrier for holes is 0.31 eV above the median of 2 series of measurements (whose values span 1.3 eV). Nitrogen moves the valence edge, and this design may miss by another amount.", "percent_of_stacks_with_a_gap": 100.0, "channel_gap_ev": 3.154, "values": {"electron_barrier_ev": 0.995, "hole_barrier_ev": 0.431, "insulator_gap_ev": 4.579, "density_g_cm3": 9.158, "optical_permittivity": 4.715}, "standard_errors_of_sampling": {"electron_barrier_ev": 0.13, "hole_barrier_ev": 0.057, "insulator_gap_ev": 0.134, "density_g_cm3": 0.133, "optical_permittivity": 0.048}, "partly_crystallised_but_counted_with_the_rest": {"stacks": "2 of 10", "cells_of_the_glass": "0 of 6"}, "definitions": "The barrier for holes is the channel's valence edge less the insulator's, and that for electrons is the insulator's conduction edge less the channel's. By our own rule, the glass's valence edge passes over one filled level for every 20 anions, which in oxides usually puts it 0.2 to 0.7 eV under the highest, and with nitrogen can put it further. Its conduction edge passes over up to as many empty levels that are spread over fewer than ten atoms.", "run_times": ["r²SCAN and HSE06 on the channel's crystal in our DFT code (4 atoms): 11 s on 16 vCPUs (Intel Xeon).", "melt, quench and vibrations of the glass with PET-MAD, 6 runs (100 atoms): 793 to 1,960 s each on 4 vCPUs (AMD EPYC, Intel Xeon).", "r²SCAN relaxation of the glass in our DFT code, 6 runs (100 atoms): 188 to 767 s each on 16 vCPUs (AMD EPYC).", "levels of the glass in our DFT code, once with HSE06 and twice with dielectric-dependent PBE0, 6 runs (100 atoms): 461 to 611 s each on 16 vCPUs (AMD EPYC, Intel Xeon).", "melt and quench of the insulator on the channel with PET-MAD, 10 runs (285 atoms): 1,382 to 2,655 s each on 16 vCPUs (AMD EPYC).", "r²SCAN relaxation of the stack in our DFT code, 10 runs (375 atoms): 460 to 937 s each on 16 vCPUs (AMD EPYC, Intel Xeon)."]}